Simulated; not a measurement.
{"formula": "SrSO4", "space_group": "P6_422", "property": "relaxed structure and formation energy", "method": {"name": "r²SCAN", "program": "dft", "known_error": "On oxides and halides in our tests, it missed measured formation enthalpies by 0.07 eV per atom and volumes by 1% on average. Its competing phases and elements may have used any of our builds. Put on one zero, their energies agreed within 0.13 meV per atom in nine of ten, but about one magnetic run in fifty ended in another state."}, "notes": ["A learned potential took the relaxation's first steps, and DFT finished it. No distortion of lower symmetry was looked for, except any that an order of spins or orbitals brings, so the crystal may be unstable against one.", "The hull is built from a list of measured and predicted phases of these elements, in the same method. Most of those were relaxed by a learned potential and then loosely by DFT, which in a few left the potential's cell as it was.", "The formation energy is relative to fcc Sr (ferromagnetic in r²SCAN, unlike the real metal; the moments lower that metal by about 8 meV per Sr atom), orthorhombic S₈ and O₂ molecules.", "The gap in r²SCAN is typically 20 to 30% too narrow, by our tests."], "caution": "Some of these results are doubtful; see the notes after them.", "structure": {"cell": {"a": 7.32, "c": 6.513}, "sites": [["Sr", "3c", 0.5, 0, 0], ["S", "3d", 0.5, 0, 0.5], ["O", "12k", 0.1317, 0.4503, 0.6977]], "relaxed_in": "r²SCAN", "before_relaxation": {"source": "a guess, made by putting other elements into another crystal's structure, and relaxing or resizing it with learned potentials", "space_group": "P6_422", "cell": {"a": 7.303, "c": 6.523}, "sites": [["Sr", "3c", 0.5, 0, 0], ["S", "3d", 0.5, 0, 0.5], ["O", "12k", 0.1318, 0.4502, 0.6977]]}}, "values": {"formation_energy_eV_per_atom": -2.403, "energy_above_hull_meV_per_atom": 21, "cohesive_energy_eV_per_atom": 5.09, "band_gap_eV": 6.29, "gap_is_direct": true, "least_direct_gap_eV": 6.29, "density_g_per_cm3": 3.03, "volume_Å3_per_atom": 16.79, "magnetic_order": "none", "dimensions_of_bonding": 3, "is_polar": false, "nearest_neighbours_Å": {"S–O": 1.48, "Sr–O": 2.54}, "neighbours": {"Sr": "8 O (4 at 2.54 and 4 at 2.65 Å)", "S": "4 O at 1.48 Å", "O": "1 S at 1.48 Å and 2 Sr at 2.54 and 2.65 Å"}, "lowest_mixture_of_other_formulas": [{"formula": "SrS2O7", "space_group": "P-1", "share_of_atoms": 0.833, "formation_energy_eV_per_atom": -1.922, "structure_is_by_analogy": true}, {"formula": "SrO", "space_group": "Fm-3m", "share_of_atoms": 0.167, "formation_energy_eV_per_atom": -2.976, "structure_is_from": "the Materials Project"}], "energy_above_that_mixture_meV_per_atom": -306}, "measured": ["Measured on SrSO4 (phase not stated): density 3.96 g/cm³ (orthorhombic).", "Measured on SrSO4 (celestite (barite type), Pnma): density 3.97 g/cm³.", "Measured on SrSO4 (celestite, Pnma): density 3.971 g/cm³ (calculated from X-ray cell).", "Measured on SrSO4 (Pnma): formation enthalpy -1450 kJ/mol (at 298 K).", "Measured on SrSO4 (Pnma): formation enthalpy -1444.7 kJ/mol (298 K).", "Measured on SrSO4 (celestite, Pnma): formation enthalpy -345.3 kcal/mol (298 K).", "Measured on SrSO4 (Pnma): volume 12.83 Å³/atom (diffraction).", "Measured on SrSO4 (Pnma): volume 12.78 Å³/atom (diffraction)."], "notes_on_the_results": {"notes": ["Through its 8 O, Sr shares edges with 4 Sr and 2 S, and corners with 4 S. Through its 4 O, S shares edges with 2 Sr, and corners with 4 Sr.", "The crystal lies 21 meV per atom above another structure of this formula, one built by analogy with a form of SrSeO₄, in space group P2_1/c. That structure has a formation energy of −2.424 eV per atom and 13.3 Å³ per atom, and is listed with 24 atoms in its primitive cell. On its own mesh of k-points, that structure's gap is 6.8 eV in r²SCAN.", "Another structure of this formula, a measured one (COD 9004483) in space group Pnma, lies 19 meV per atom below the crystal.", "The relaxed crystal is itself among the listed phases, one built by analogy.", "No moments survive from a start with parallel spins.", "The band gap is direct, at Γ."]}, "run_times": {"relaxation_and_ground_state": ["The learned potential PET-MAD, first guess at the structure, which DFT may not use (18 atoms): 15 s on 4 vCPUs (AMD EPYC).", "r²SCAN single point, 2 runs (18 atoms): 17 s (150 k-points) and 25 s (4×4×4 k-mesh, spin-polarised) on 4 vCPUs (AMD EPYC).", "r²SCAN relaxation (18 atoms, 4×4×4 k-mesh, 4 steps): 19 s on 4 vCPUs (AMD EPYC).", "r²SCAN single point with band energies (18 atoms, 4×4×4 k-mesh, bands at 40 k-points): 15 s on 16 vCPUs (AMD EPYC).", "r²SCAN single point with band energies (18 atoms, 4×4×4 k-mesh, bands at 3 k-points): 13 s on 4 vCPUs (AMD EPYC).", "Together these used 9.9 vCPU-minutes."]}}